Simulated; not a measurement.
{"formula": "MnRh3Ge2", "space_group": "P6_3/mmc", "property": "plasma frequency and Fermi velocity", "method": {"name": "r²SCAN", "program": "The DFT code and BoltzTraP2 26.3.1", "known_error": "In our tests on 28 metals, its plasma frequencies missed the measured ones by 13% in the median and were mostly too high, most of all in the magnets Fe and FeSn, at 1.7 and 2.6 times the measured."}, "notes": ["BoltzTraP2 interpolated the bands from 120 irreducible k-points. The sums over the Fermi surface are at 300 K, without spin–orbit coupling. The plasma frequency is Drude's, unscreened. All electrons are taken to have one mean free path λ, which isn't calculated. Correlations that make electrons heavier are left out.", "These are the figures of the magnetic order that is given, and can change much with that order.", "The remaining notes are on the crystal's structure and ground state.", "r²SCAN can give a metal moments that are too large, or that the real one lacks, and can choose the wrong order."], "values": {"plasma_frequency_eV": 4.83, "rms_fermi_velocity_1e5_m_per_s": 5.51, "resistivity_times_mean_free_path_1e-16_ohm_m2": 12.7, "lowest_plasma_frequency_eV": 3.26, "highest_plasma_frequency_eV": 5.45, "resistivity_times_mean_free_path_along_best_axis_1e-16_ohm_m2": 9.93, "resistivity_times_mean_free_path_along_worst_axis_1e-16_ohm_m2": 28.6}, "structure": {"cell": {"a": 4.197, "c": 11.43}, "sites": [["Mn", "2b", 0, 0, 0.25], ["Rh", "2a", 0, 0, 0], ["Rh", "4f", "1/3", "2/3", 0.1271], ["Ge", "4f", "1/3", "2/3", 0.598]], "relaxed_in": "r²SCAN", "starting_structure": "a calculated one from the Alexandria database"}, "ground_state": {"method": "r²SCAN", "program": "dft", "energy_above_hull_meV_per_atom": 84, "magnetic_order": "antiferromagnetic"}, "notes_on_the_results": {"notes": ["The plasma frequency is 5.45 eV in the ab plane and 3.26 along c, with a root mean square of 4.83. On their own k-mesh, these sums have 0.43 states per eV and atom at the Fermi level.", "The resistivity times λ is 9.93 × 10⁻¹⁶ Ω m² in the ab plane and 28.6 along c, with a harmonic mean of 12.7."]}, "run_times": {"this_property": ["r²SCAN single point with band energies, 3 runs (12 atoms, 720 k-points, spin-polarised): from 31 s (bands at 48 k-points) to 88 s (bands at 320 k-points) on 16 vCPUs (Intel Xeon), summing to 2.9 min.", "BoltzTraP2, band interpolation and Boltzmann transport, 2 runs (12 atoms, 16 bands): 12 s (48 irreducible k-points) and 14 s (120 irreducible k-points) on 4 vCPUs (AMD EPYC).", "Together these used 48 vCPU-minutes."]}}